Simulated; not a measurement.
{"material": "amorphous SiO₂/largely crystalline HfO₂ with an oxide layer of 75% Mo and 25% In", "family": "dipole layers between amorphous silica and largely crystalline hafnia", "design": {"dopant": "Mo", "codopant": "In", "share": 25}, "added_cations_1e14_per_cm2": {"In": 1.81, "Mo": 5.44}, "method": "Learned potentials made this structure. NEP89 quenched the two films, and PET-MAD relaxed them, and then, with every mass set to 25 u, melted the middle of the stack at 5000 K, held it at 3200 K for 4.5 ps, cooled it to 1400 K in 9 ps and then to 100 K, and relaxed it. r²SCAN at 500 eV (PAW, Γ point, dipole correction) then relaxed it for up to 12 steps, towards 0.12 eV/Å. Atoms tagged 0 stayed where the potentials put them, and those tagged 2 moved as one body. The undoped stacks' and crystalline oxides' values were calculated beforehand in the DFT code, with the same PAW files. A threshold shift is the vacuum step of a blank, which is the same stack with a layer of HfO₂, less this stack's.", "check_against_measurements": "This method missed its check: for six elements, differences between mean shifts were 0.32 V off, where 0.25 was allowed and predicting no change gives 0.44. That supports a large change's direction, and not its size. The other quantities are unchecked. No measured shift was compared for In. No measured shift was compared for Mo.", "limits": "There is no silicon channel, gate metal or fixed charge, and the layer was put at the interface by hand. The potentials have no explicit long-range electrostatics. PET-MAD's energies favour large dipoles more than r²SCAN's do, so it probably exaggerates differences between layers. The slab's free faces can set its gap. The melt's height is fixed by an assumed volume for each oxide, which the added thickness mostly repeats.", "note": "This is one small glass. Its step scatters from glass to glass by 0.6 to 1.2 V, depending on the layer, so only the mean of many is a prediction. A state's shares are as the DFT code divides it among the atoms, and another division would give other shares.", "zero_of_the_shifts": "The blank only adds HfO₂ to HfO₂, which should shift nothing, yet its vacuum step lies 0.26 ± 0.05 V from that of the stack with no layer, for an unknown cause. So the zero of these shifts is unsure by about that much, and those from the blank were mostly more negative than the measured ones.", "threshold_shift_of_all_cells_V": {"mean": -0.289, "standard_error": 0.073, "cells": 125, "mean_from_the_stack_with_no_layer": -0.028}, "r2SCAN": {"vacuum_step_hafnia_less_silica_eV": -1.101, "slab_gap_eV": 2.101, "highest_filled_state_shares": {"O": 0.95, "Si": 0.0, "Hf": 0.05, "Mo": 0.0, "In": 0.0}, "lowest_empty_state_shares": {"O": 0.38, "Si": 0.0, "Hf": 0.02, "Mo": 0.6, "In": 0.0}, "threshold_shift_V": -0.419, "largest_force_left_eV_per_angstrom": 0.363, "dopants": {"In": {"effective_coordination_number": 5.53, "oxygen_bond_angstrom": 2.157, "share_of_its_oxygens_on_Si": 0.1, "share_of_its_oxygens_on_Hf": 0.7}, "Mo": {"effective_coordination_number": 3.98, "oxygen_bond_angstrom": 1.788, "share_of_its_oxygens_on_Si": 0.25, "share_of_its_oxygens_on_Hf": 0.25}}, "Si_O_Si_bridges": 43, "oxygens_on_one_Si": 10, "O_O_bonds": 0}, "structure_from_the_learned_potentials": {"cell_angstrom": [10.5, 10.5, 31.0], "elements": "O Si O Si O O O Si O O Si Si O O Si Si O Si O Si O O O O O O Si O O Si Si O Si O O O O O O O O O Si O Si Si Si Si O O O O O O O O Si Si O O O O Si Si O O Si O O O O Si O O Hf O Hf O O O O O O O Hf Hf O Hf O O O O O O O O O O O Hf O Hf O O O Hf Hf O Hf O Hf O O O O Hf O O O O O Hf Hf Hf O Hf O Hf O O O O O Hf Hf O Hf Hf Hf O Hf O Hf O O O O O O O Mo In O O In O O O O O O O O Mo O O O O O Mo Mo Mo Mo", "tags": "10011010111001110001011000111001110010000001100101111000100010110011111012112111111111122212211122222221211122212221212122211111222121122221112211111111111111111111111111111", "positions_angstrom": [[6.282, 2.519, 12.415], [8.084, 5.656, 6.839], [2.458, 1.23, 8.035], [1.534, 1.963, 11.24], [4.221, 6.216, 10.206], [4.621, 7.228, 5.744], [2.279, 2.899, 10.134], [8.967, 0.831, 7.423], [1.935, 8.695, 15.302], [6.06, 7.75, 10.348], [3.094, 3.803, 12.919], [7.81, 8.662, 7.041], [7.625, 8.585, 8.674], [8.549, 6.372, 10.972], [1.064, 6.0, 12.192], [6.565, 9.122, 9.748], [8.011, 5.58, 8.468], [2.859, 3.557, 6.006], [8.404, 7.239, 6.512], [5.711, 6.29, 10.937], [5.014, 1.647, 7.482], [1.354, 6.75, 17.208], [0.374, 4.686, 11.563], [6.356, 9.006, 6.409], [0.539, 3.223, 8.204], [4.599, 8.04, 8.208], [5.645, 3.325, 11.133], [9.153, 4.051, 9.905], [3.769, 3.597, 14.378], [5.016, 5.669, 6.158], [3.93, 6.607, 8.634], [7.186, 9.976, 10.977], [1.237, 7.378, 9.498], [2.321, 5.267, 12.961], [9.648, 1.973, 6.475], [4.716, 5.544, 7.736], [1.535, 0.463, 10.649], [10.43, 6.488, 9.192], [6.643, 5.344, 6.074], [5.637, 10.237, 8.997], [2.336, 6.854, 8.392], [2.965, 3.714, 7.618], [6.07, 1.26, 8.629], [6.276, 4.759, 10.671], [3.446, 1.076, 18.615], [10.417, 3.417, 6.685], [4.815, 8.59, 6.678], [8.412, 9.958, 12.018], [9.85, 0.458, 8.718], [9.76, 9.806, 11.15], [8.316, 0.818, 12.885], [2.161, 2.469, 12.635], [1.628, 7.013, 11.044], [3.967, 4.629, 5.411], [7.546, 1.38, 7.982], [0.984, 8.976, 9.283], [7.717, 2.306, 13.088], [3.644, 0.997, 6.893], [3.87, 9.921, 6.463], [9.304, 4.615, 6.454], [4.206, 3.762, 11.742], [1.226, 3.705, 5.702], [9.107, 5.645, 9.615], [9.742, 3.592, 11.314], [8.76, 9.914, 6.636], [3.258, 1.998, 5.646], [0.235, 10.249, 9.918], [3.876, 8.297, 17.457], [5.799, 2.291, 9.881], [8.598, 3.481, 12.421], [6.944, 10.225, 16.305], [2.073, 2.758, 8.57], [8.723, 10.394, 18.098], [3.189, 9.074, 23.767], [8.286, 3.51, 19.892], [6.754, 10.041, 19.747], [1.437, 7.959, 24.052], [8.953, 5.291, 18.771], [1.402, 5.215, 21.29], [10.335, 10.264, 19.982], [9.694, 9.806, 15.65], [8.189, 7.721, 21.701], [4.916, 2.45, 21.965], [3.714, 5.163, 19.598], [3.143, 1.11, 21.541], [3.146, 6.224, 21.419], [1.527, 10.357, 21.716], [10.188, 0.046, 25.155], [8.436, 4.144, 25.581], [4.935, 4.143, 25.589], [1.493, 7.685, 21.977], [8.439, 1.338, 25.53], [1.439, 9.398, 25.579], [4.973, 7.616, 21.966], [6.591, 4.682, 19.944], [1.45, 2.359, 21.941], [10.187, 9.074, 23.766], [8.436, 9.396, 25.581], [4.937, 6.587, 25.532], [3.189, 5.294, 25.157], [10.184, 1.297, 23.571], [3.189, 0.043, 25.158], [1.434, 6.588, 25.524], [10.283, 7.711, 20.092], [1.433, 1.339, 25.528], [10.277, 1.232, 21.475], [10.278, 6.244, 21.492], [6.568, 5.77, 17.381], [6.687, 0.044, 25.158], [3.19, 3.824, 23.766], [8.436, 2.708, 24.055], [7.854, 2.7, 17.876], [6.683, 3.825, 23.768], [3.189, 1.297, 23.575], [4.938, 9.395, 25.585], [0.188, 0.851, 18.189], [6.682, 6.548, 23.576], [8.209, 7.498, 15.874], [6.685, 9.076, 23.765], [2.088, 1.31, 17.803], [10.187, 6.546, 23.571], [8.436, 7.959, 24.055], [6.686, 5.293, 25.159], [1.476, 8.91, 20.295], [8.454, 2.461, 21.776], [8.618, 9.017, 20.142], [8.628, 5.114, 21.308], [6.849, 1.001, 18.12], [1.44, 4.146, 25.581], [3.188, 6.547, 23.574], [4.941, 1.338, 25.534], [3.51, 2.225, 19.802], [8.438, 6.585, 25.525], [4.9, 3.703, 20.316], [6.602, 6.253, 21.39], [10.188, 3.822, 23.766], [4.937, 7.957, 24.056], [1.439, 2.708, 24.054], [10.188, 5.294, 25.154], [3.113, 7.698, 19.976], [6.693, 0.91, 21.533], [6.057, 7.27, 19.649], [4.936, 2.707, 24.058], [6.686, 1.299, 23.574], [1.104, 9.381, 18.087], [6.398, 6.561, 12.424], [7.77, 2.58, 14.723], [8.491, 10.422, 21.632], [8.162, 5.696, 14.013], [4.375, 3.287, 17.379], [3.42, 4.1, 16.176], [4.891, 8.93, 20.252], [4.91, 10.456, 21.678], [10.292, 6.745, 12.915], [4.575, 6.502, 18.265], [1.768, 3.913, 16.515], [10.057, 2.236, 19.619], [10.07, 1.914, 16.574], [8.418, 7.937, 18.188], [6.561, 2.141, 19.923], [3.877, 5.804, 16.396], [4.869, 0.779, 17.946], [8.258, 8.668, 13.048], [9.251, 3.208, 15.676], [10.426, 2.156, 11.249], [9.06, 4.922, 16.28], [10.345, 3.455, 14.444], [3.153, 10.309, 19.698], [4.886, 5.083, 21.822], [8.32, 6.803, 12.778], [2.108, 8.258, 16.931], [8.385, 9.207, 16.525], [8.22, 6.177, 17.429]]}, "structure_after_r2SCAN": {"cell_angstrom": [10.5, 10.5, 31.0], "elements": "O Si O Si O O O Si O O Si Si O O Si Si O Si O Si O O O O O O Si O O Si Si O Si O O O O O O O O O Si O Si Si Si Si O O O O O O O O Si Si O O O O Si Si O O Si O O O O Si O O Hf O Hf O O O O O O O Hf Hf O Hf O O O O O O O O O O O Hf O Hf O O O Hf Hf O Hf O Hf O O O O Hf O O O O O Hf Hf Hf O Hf O Hf O O O O O Hf Hf O Hf Hf Hf O Hf O Hf O O O O O O O Mo In O O In O O O O O O O O Mo O O O O O Mo Mo Mo Mo", "tags": "10011010111001110001011000111001110010000001100101111000100010110011111012112111111111122212211122222221211122212221212122211111222121122221112211111111111111111111111111111", "positions_angstrom": [[6.419, 2.594, 12.44], [8.084, 5.656, 6.839], [2.458, 1.23, 8.035], [1.572, 1.97, 11.238], [4.247, 6.227, 10.202], [4.621, 7.228, 5.744], [2.318, 2.903, 10.129], [8.967, 0.831, 7.423], [2.398, 9.633, 15.502], [6.07, 7.79, 10.4], [3.106, 3.82, 12.961], [7.81, 8.662, 7.041], [7.625, 8.585, 8.674], [8.547, 6.395, 10.965], [1.084, 6.003, 12.166], [6.58, 9.143, 9.758], [8.011, 5.58, 8.468], [2.859, 3.557, 6.006], [8.404, 7.239, 6.512], [5.74, 6.296, 10.927], [5.014, 1.647, 7.482], [1.534, 7.219, 16.591], [0.46, 4.704, 11.451], [6.356, 9.006, 6.409], [0.539, 3.223, 8.204], [4.599, 8.04, 8.208], [5.694, 3.326, 11.16], [9.134, 4.057, 9.918], [3.683, 3.672, 14.469], [5.016, 5.669, 6.158], [3.93, 6.607, 8.634], [7.227, 10.032, 10.952], [1.235, 7.382, 9.495], [2.338, 5.284, 12.942], [9.648, 1.973, 6.475], [4.716, 5.544, 7.736], [1.559, 0.474, 10.635], [10.43, 6.488, 9.192], [6.643, 5.344, 6.074], [5.637, 10.237, 8.997], [2.336, 6.854, 8.392], [2.965, 3.714, 7.618], [6.07, 1.26, 8.629], [6.285, 4.76, 10.646], [3.677, 1.326, 18.789], [10.417, 3.417, 6.685], [4.815, 8.59, 6.678], [8.441, 10.002, 12.006], [9.85, 0.458, 8.718], [9.794, 9.831, 11.154], [8.384, 0.861, 12.886], [2.186, 2.486, 12.637], [1.635, 7.052, 11.045], [3.967, 4.629, 5.411], [7.546, 1.38, 7.982], [0.984, 8.976, 9.283], [7.847, 2.371, 13.132], [3.644, 0.997, 6.893], [3.87, 9.921, 6.463], [9.304, 4.615, 6.454], [4.271, 3.746, 11.833], [1.226, 3.705, 5.702], [9.098, 5.658, 9.626], [9.802, 3.623, 11.296], [8.76, 9.914, 6.636], [3.258, 1.998, 5.646], [0.254, 10.26, 9.912], [4.052, 8.411, 17.531], [5.814, 2.272, 9.912], [8.742, 3.559, 12.493], [7.226, 10.353, 16.541], [2.073, 2.758, 8.57], [8.914, 10.497, 18.396], [3.421, 9.255, 23.992], [8.52, 3.665, 20.095], [6.984, 10.188, 20.02], [1.669, 8.141, 24.277], [9.178, 5.378, 18.861], [1.655, 5.409, 21.524], [10.591, 10.457, 20.197], [10.017, 9.928, 16.04], [8.418, 7.888, 21.912], [5.142, 2.633, 22.207], [3.948, 5.302, 19.824], [3.376, 1.301, 21.753], [3.374, 6.42, 21.644], [1.771, 10.546, 21.931], [10.419, 0.228, 25.38], [8.668, 4.325, 25.806], [5.167, 4.325, 25.814], [1.757, 7.888, 22.18], [8.671, 1.52, 25.755], [1.671, 9.579, 25.804], [5.201, 7.823, 22.178], [6.837, 4.864, 20.203], [1.684, 2.548, 22.149], [10.418, 9.255, 23.991], [8.668, 9.577, 25.806], [5.168, 6.768, 25.756], [3.42, 5.475, 25.382], [10.416, 1.478, 23.796], [3.421, 0.224, 25.383], [1.666, 6.769, 25.749], [10.529, 7.9, 20.307], [1.665, 1.521, 25.753], [10.52, 1.424, 21.691], [10.535, 6.44, 21.719], [6.764, 5.943, 17.605], [6.919, 0.226, 25.382], [3.421, 4.005, 23.991], [8.667, 2.89, 24.28], [8.012, 2.824, 18.092], [6.915, 4.006, 23.993], [3.421, 1.478, 23.8], [5.169, 9.576, 25.81], [0.345, 1.009, 18.364], [6.914, 6.729, 23.8], [8.466, 7.637, 16.055], [6.916, 9.257, 23.99], [2.23, 1.467, 18.099], [10.418, 6.728, 23.796], [8.668, 8.141, 24.28], [6.917, 5.474, 25.384], [1.724, 9.114, 20.486], [8.678, 2.637, 22.006], [8.881, 9.21, 20.365], [8.952, 5.28, 21.424], [7.065, 1.124, 18.355], [1.672, 4.327, 25.806], [3.42, 6.728, 23.799], [5.172, 1.519, 25.758], [3.792, 2.43, 20.008], [8.67, 6.766, 25.75], [5.157, 3.897, 20.599], [6.816, 6.471, 21.595], [10.42, 4.003, 23.991], [5.169, 8.138, 24.281], [1.67, 2.89, 24.279], [10.42, 5.475, 25.379], [3.343, 7.863, 20.139], [6.93, 1.075, 21.774], [6.207, 7.429, 19.856], [5.168, 2.888, 24.283], [6.917, 1.48, 23.798], [1.311, 9.52, 18.29], [6.417, 6.521, 12.427], [7.962, 2.635, 14.765], [8.746, 10.595, 21.853], [8.118, 5.893, 14.156], [4.177, 3.027, 17.376], [3.4, 4.133, 16.293], [5.105, 9.139, 20.46], [5.132, 10.643, 21.916], [10.287, 6.672, 12.916], [4.704, 6.676, 18.47], [1.741, 4.14, 16.654], [10.241, 2.395, 19.812], [10.199, 2.07, 16.722], [8.642, 8.034, 18.397], [6.785, 2.301, 20.164], [4.106, 5.708, 16.69], [5.099, 0.862, 18.193], [8.279, 8.697, 13.01], [9.429, 3.315, 15.724], [10.464, 2.177, 11.228], [9.151, 5.006, 16.337], [10.535, 3.544, 14.498], [3.384, 10.526, 19.905], [5.115, 5.291, 22.07], [8.318, 6.83, 12.797], [2.343, 8.693, 16.918], [8.635, 9.304, 16.795], [8.423, 6.295, 17.565]]}, "run_times": ["melt and quench of 2 cells with the learned potential PET-MAD, 64 runs (173 atoms): 3,303 to 6,552 s each on 4 vCPUs (AMD EPYC).", "r²SCAN relaxation, 128 runs (173 atoms): 122 to 1,024 s each on 16 vCPUs (AMD EPYC, Intel Xeon).", "HSE06 single point, 3 runs (173 atoms): 577 to 1,211 s each on 16 vCPUs (AMD EPYC, Intel Xeon)."]}